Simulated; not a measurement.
{"formula": "Cs2CePm2Se6", "space_group": "C2/m", "property": "effective masses", "method": {"name": "r²SCAN+rVV10 without spin–orbit coupling or phonons, as the bare bands' conductivity masses, averaged over each edge's carriers at 300 K", "program": "Our DFT code and BoltzTraP2 26.3.1"}, "notes": ["A carrier's mass is the harmonic mean over directions.", "The distance to the next band is the least at one k-point, among the states within 0.1 eV of the edge.", "A density-of-states mass gives the effective density of states at 300 K, and can lie under the conductivity mass where a band isn't parabolic.", "Real 4f levels, which are left out, can lie within the gap, and then take the place of a band edge.", "Values are capped at 50 mₑ. A heavier mass is only rough, and the interpolation's noise can make it far too light.", "Coordinates of k are in the reciprocal axes of the conventional cell.", "The remaining notes are on the crystal's structure and ground state.", "Pm is calculated as trivalent, with its 4f electrons held in the core, so their moment and levels are left out. Its PAW file is pslibrary's, regenerated with an added f projector that was set by agreement with VASP.", "r²SCAN leaves the 4f electron of trivalent Ce at the Fermi level, which can make an insulator a metal. A partly filled 4f shell has several states in r²SCAN, and a calculation can end in one that is up to 0.1 eV per atom above the lowest.", "The gap in r²SCAN+rVV10 is typically 20 to 30% too narrow, by our tests."], "caution": "Some of these results are doubtful; see the notes after them.", "values": {"electron_mass_mₑ": "over 50", "electron_masses_by_direction_mₑ": {"along a": "over 50", "along b": "over 50", "normal to the ab plane": "over 50"}, "electron_density_of_states_mass_mₑ": 32, "effective_density_of_conduction_states_at_300_K_per_cm3": 4.4e+21, "conduction_bottom_at": "zone-boundary point k = (0.5, 0.5, −0.5)", "distance_to_the_next_conduction_band_eV": 0.16, "hole_mass_mₑ": 1.6, "hole_masses_by_direction_mₑ": {"at 4° from a": 1.0, "along b": 1.3, "at 4° from the normal to the ab plane": 7.8}, "hole_density_of_states_mass_mₑ": 4.5, "effective_density_of_valence_states_at_300_K_per_cm3": 2.4e+20, "valence_top_at": "Γ", "distance_to_the_next_valence_band_eV": 0.0}, "structure": {"cell": {"a": 7.363, "b": 12.731, "c": 8.824, "beta": 106.48}, "sites": [["Cs", "4g", 0, 0.1693, 0], ["Ce", "2c", 0, 0, 0.5], ["Pm", "4h", 0, 0.3335, 0.5], ["Se", "4i", 0.2614, 0, 0.3139], ["Se", "8j", 0.2261, 0.1626, 0.6865]], "relaxed_in": "r²SCAN+rVV10", "starting_structure": "a calculated one from the Alexandria database"}, "ground_state": {"method": "r²SCAN+rVV10", "program": "our DFT code", "energy_above_hull_meV_per_atom": 29, "magnetic_order_without_the_4f_moments_of_Pm": "none"}, "notes_on_the_results": {"notes": ["The conduction band comes within 0.02 eV of its bottom at Γ too.", "Electrons, whose edge lies at the zone-boundary point k = (0.5, 0.5, −0.5): 1700 mₑ along a, 1800 along b and 61000 normal to the ab plane, with a harmonic mean of 2500. Their band comes within 0.02 eV of that edge at Γ, where the gap counts as direct. Their density-of-states mass, with all bands and valleys, is 31.5 mₑ. At the edge's own wavevector, the next band lies 0.16 eV higher. Among the states within 0.1 eV of the edge, that vertical distance is no smaller.", "Two bands meet at the valence top, to within 5 meV.", "HSE06 puts a band edge in another valley, so the masses may differ from these.", "The gap of these bands, 1.19 eV, is well under HSE06's, 2.12, so their edges may be other states than the real ones, or have other shapes.", "The conduction band may be cerium's 4f, which r²SCAN misplaces.", "The remaining notes are on the crystal's structure and ground state.", "Its Ce comes out tetravalent, with no moment, which is doubtful in a compound without N, O, F or Cl: in our tests Ce was trivalent in all 30 such compounds that had a gap and a measured structure, though most of their formulas ask for that. So the real crystal, if it exists, may have moments on Ce, and then a narrower gap or none, whatever the method's usual error."], "on_the_method": {"known_error": "We have no test on bands as narrow as its electrons', whose masses depend strongly on the functional, and whose real carriers often hop as small polarons."}}, "run_times": {"this_property": ["Our DFT code, r²SCAN+rVV10 single point with band energies, 6 runs (11 atoms, 3×3×3 k-mesh): from 13 s (bands at 30 k-points) to 54 s (bands at 320 k-points) on 16 vCPUs (Intel Xeon), summing to 3.0 min.", "BoltzTraP2, band interpolation and Boltzmann transport (11 atoms, 13 bands, 601 irreducible k-points): 34 s on 4 vCPUs (AMD EPYC).", "Together these used 50 vCPU-minutes."]}}